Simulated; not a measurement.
{"formula": "HfPd9Zn2", "space_group": "P4/mmm", "property": "Bader charges", "method": {"name": "r²SCAN, with Bader's analysis of the density", "program": "our DFT code", "known_error": "In our tests on over 100 crystals, our DFT code's and VASP's mean charges of an element differed by 0.01 e in the median, and by about 0.3 e at most, in perchlorates, where our DFT code's match a calculation with all the electrons."}, "notes": ["Sites are numbered by element in the order of the structure's list, and are given only where an element's atoms differ by 0.05 e or more.", "A Bader charge is not an oxidation state: in a salt it's usually smaller, and in an alloy it also counts how the atoms share the space.", "Our own script averages the atoms' charges, and gives any maximum of the density on a bond between two like atoms of a non-metal or metalloid to those atoms.", "Electrons between the atoms, as in an electride, count as an atom's unless the density has a maximum there.", "The values leave out spin–orbit coupling."], "values": {"mean_charges_e": {"Hf": 1.87, "Pd": -0.33, "Zn": 0.55}, "charges_of_unlike_sites_e": {"Pd1": -0.56, "Pd2": -0.21, "Pd3": -0.2, "Pd4": -0.4}, "mean_basin_volumes_Å3": {"Hf": 12.1, "Pd": 16.1, "Zn": 11.5}}, "structure": {"cell": {"a": 3.926, "c": 11.674}, "sites": [["Hf", "1a", 0, 0, 0], ["Pd", "1c", 0.5, 0.5, 0], ["Pd", "2e", 0, 0.5, 0.5], ["Pd", "2h", 0.5, 0.5, 0.334], ["Pd", "4i", 0, 0.5, 0.1707], ["Zn", "2g", 0, 0, 0.3406]], "relaxed_in": "r²SCAN", "starting_structure": "a calculated one from the Alexandria database"}, "ground_state": {"method": "r²SCAN", "program": "our DFT code", "energy_above_hull_meV_per_atom": 44, "magnetic_order": "none"}, "run_times": {"this_property": ["Our DFT code, r²SCAN single point with Bader charges (12 atoms, 486 k-points): 41 s on 4 vCPUs (Intel Xeon)."]}}